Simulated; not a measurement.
{"formula": "Y2Mg3UN6", "space_group": "C2/m", "property": "refractive index and optical absorption", "method": {"name": "r²SCAN by independent particles, moved to HSE06's gap, without excitons, local fields, phonons or spin–orbit coupling", "program": "dft", "known_error": "In our tests on 54 crystals with direct gaps over 1.2 eV, it missed the refractive index measured below the gap by 3% on average, while Abbe numbers were about a quarter too high, and absorption near the edge was often only half the measured."}, "notes": ["With an empty 5f shell, the real absorption can begin far under HSE06's gap. UO₃'s begins about 1 eV under it (Wei et al., Chem. Sci. 16, 6744, 2025), and uranyl salts absorb from 2.5 eV (Skrodzki et al., Sci. Rep. 8, 11629, 2018), though our HSE06 gives UO₂F₂ a gap of 5.0 eV. If p, d or f levels of uranium form a band edge, spin–orbit coupling mixes them, which can brighten a weak or forbidden transition, though not one that parity forbids. r²SCAN misplaces the f levels of uranium, so the transitions from or to them are unreliable.", "The onsets share the error of HSE06's gap. In our three tests on gaps that end in an empty f level, HSE06 without spin–orbit coupling lay 0 to 1.1 eV above the measured optical gap.", "Coordinates of k are in the reciprocal axes of the conventional cell.", "The remaining notes are on the crystal's structure and ground state.", "In our tests against measurement, r²SCAN bound U₂N₃ too strongly, by 0.12 to 0.15 eV per atom, though it had UN's formation energy right.", "The gap in r²SCAN is typically 20 to 30% too narrow, by our tests.", "With spin–orbit coupling a gap in r²SCAN is usually too narrow, so it needn't be nearer the real one than the gap without."], "caution": "Some of these results are doubtful; see the notes after them.", "structure": {"cell": {"a": 5.832, "b": 10.129, "c": 5.548, "beta": 110.43}, "sites": [["Y", "4g", 0, 0.1672, 0], ["Mg", "2c", 0, 0, 0.5], ["Mg", "4h", 0, 0.3376, 0.5], ["U", "2b", 0, 0.5, 0], ["N", "4i", 0.2679, 0, 0.235], ["N", "8j", 0.2373, 0.3438, 0.2452]], "relaxed_in": "r²SCAN", "starting_structure": "a calculated one from the Alexandria database"}, "values": {"refractive_index_at_long_wavelengths": 2.53, "electronic_permittivity": 6.41, "refractive_index_at_589_nm": 2.69, "refractive_index_at_589_nm_by_polarisation": {"perpendicular to the ab plane": 2.6, "along b": 2.73, "along a": 2.74}, "birefringence_at_long_wavelengths": 0.128, "birefringence_at_589_nm": 0.135, "abbe_number": null, "onset_of_direct_absorption_at_1_per_μm_eV": 2.76, "onset_above_band_gap_eV": 0.18, "onset_of_direct_absorption_at_10_per_μm_eV": 3.57, "direct_absorption_at_589_nm_per_μm": 0, "efficiency_of_an_ideal_solar_cell_0.5_μm_thick_by_direct_absorption_percent": 7.7}, "ground_state": {"method": "r²SCAN", "program": "dft", "energy_above_hull_meV_per_atom": 77, "magnetic_order": "none"}, "notes_on_the_results": {"notes": ["Every transition is moved up by 1.11 eV, which makes the least direct gap 2.65 eV, as in HSE06. The band gap in HSE06 is 2.58 eV, and without phonons nothing is absorbed between the two.", "The transition across r²SCAN's least direct gap, at a point near k = (0.06, 1, −0.5), is weak: its Kane energy 2|p|²/m is 0.03 eV, as a mean over polarisations. The first transition at that point whose mean Kane energy is 1 eV or more lies 1.19 eV higher.", "The polarisations' onsets lie close together: their spread, from where one reaches 1 per μm to where all do, is 0.06 eV.", "Up to 10 eV, the mean ε₂, smoothed by 0.1 eV, has peaks of 5.5 at 3.9 eV and 8.2 at 5.4 eV.", "The mean index rises by 0.1667 from 656 to 486 nm, for an Abbe number of 10.1, which doesn't count, since the crystal absorbs at or near those wavelengths.", "Sunlight (AM1.5G) offers 5.2 mA/cm² above the band gap of 2.58 eV, of which a film 500 nm thick on a mirror, with no reflection at its front, absorbs 3.7 by direct transitions. With only the radiative loss of a perfect absorber with that gap, a film's efficiency would be 7.7%.", "Spin–orbit coupling, which is left out, narrows the least direct gap by 0.14 eV, and may move the onsets by as much."]}, "run_times": {"this_property": ["HSE06 single point with band energies (12 atoms, 5×5×5 k-mesh, bands at 10 k-points): 3.5 min on 16 vCPUs (Intel Xeon).", "r²SCAN single point with independent-particle optics (12 atoms, 5×5×5 k-mesh, 105 bands, k·p interpolation between the k-points): 61 s on 4 vCPUs (Intel Xeon).", "r²SCAN single point with independent-particle optics (12 atoms, 5×5×5 k-mesh, 1 k-point for the optics, 40 empty bands): 20 s on 4 vCPUs (Intel Xeon).", "Together these used 61 vCPU-minutes."]}}